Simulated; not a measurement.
{"formula": "NiGaSb", "space_group": "F-43m", "property": "plasma frequency and Fermi velocity", "method": {"name": "r²SCAN", "program": "The DFT code and BoltzTraP2 26.3.1", "known_error": "In our tests on 28 metals, its plasma frequencies missed the measured ones by 13% in the median and were mostly too high, most of all in the magnets Fe and FeSn, at 1.7 and 2.6 times the measured."}, "notes": ["BoltzTraP2 interpolated the bands from 328 irreducible k-points. The sums over the Fermi surface are at 300 K, without spin–orbit coupling. The plasma frequency is Drude's, unscreened. All electrons are taken to have one mean free path λ, which isn't calculated. Correlations that make electrons heavier are left out."], "values": {"plasma_frequency_eV": 5.96, "rms_fermi_velocity_1e5_m_per_s": 8.45, "resistivity_times_mean_free_path_1e-16_ohm_m2": 12.2}, "structure": {"cell": {"a": 5.96}, "sites": [["Ni", "4a", 0, 0, 0], ["Ga", "4c", 0.25, 0.25, 0.25], ["Sb", "4d", 0.75, 0.75, 0.75]], "relaxed_in": "r²SCAN", "starting_structure": "a calculated one from the Open Quantum Materials Database"}, "ground_state": {"method": "r²SCAN", "program": "dft", "energy_above_hull_meV_per_atom": 80, "magnetic_order": "none"}, "notes_on_the_results": {"notes": ["On their own k-mesh, these sums have 0.34 states per eV and atom at the Fermi level."]}, "run_times": {"this_property": ["r²SCAN single point with band energies, 5 runs (3 atoms, 1,024 k-points): from 6 s (bands at 56 k-points) to 13 s (bands at 328 k-points) on 4 vCPUs, summing to 50 s.", "BoltzTraP2, band interpolation and Boltzmann transport, 3 runs (3 atoms, 3 bands): from 7 s (56 irreducible k-points) to 7 s (328 irreducible k-points) on 4 vCPUs (AMD EPYC), summing to 21 s.", "Together these used 4.7 vCPU-minutes."]}}